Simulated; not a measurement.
{"formula": "C5H4BrNO3", "space_group": "Pna2_1", "property": "Bader charges", "method": {"name": "r²SCAN+rVV10, with Bader's analysis of the density", "program": "our DFT code", "known_error": "In our tests on over 100 crystals, our DFT code's and VASP's mean charges of an element differed by 0.01 e in the median, and by about 0.3 e at most, in perchlorates, where our DFT code's match a calculation with all the electrons."}, "notes": ["Sites are numbered by element in the order of the structure's list, and are given only where an element's atoms differ by 0.05 e or more.", "A Bader charge is not an oxidation state: in a salt it's usually smaller, and in an alloy it also counts how the atoms share the space.", "Our own script averages the atoms' charges, and gives any maximum of the density on a bond between two like atoms of a non-metal or metalloid to those atoms.", "The remaining notes are on the crystal's structure and ground state.", "In a crystal of molecules, the gap in r²SCAN+rVV10 was typically 35 to 45% narrower than by G₀W₀ in our tests."], "structure": {"cell": {"a": 7.2, "b": 15.664, "c": 5.498}, "sites": [["C", "4a", 0.0734, 0.2012, 0], ["C", "4a", 0.1577, 0.2167, 0.2185], ["C", "4a", 0.166, 0.0778, 0.1269], ["C", "4a", 0.1871, 0.9853, 0.106], ["C", "4a", 0.2181, 0.136, 0.3009], ["H", "4a", 0.0555, 0.9521, 0.0846], ["H", "4a", 0.1738, 0.2779, 0.3056], ["H", "4a", 0.2072, 0.6225, 0.9667], ["H", "4a", 0.235, 0.4588, 0.7573], ["O", "4a", 0.0032, 0.3335, 0.8651], ["O", "4a", 0.0749, 0.1175, 0.9426], ["O", "4a", 0.0974, 0.7766, 0.1599], ["N", "4a", -0.0116, 0.2559, 0.831], ["Br", "4a", 0.1733, 0.4543, 0.3083]], "relaxed_in": "r²SCAN+rVV10", "starting_structure": "a measured one from the Crystallography Open Database"}, "values": {"mean_charges_e": {"C": 0.29, "H": 0.14, "O": -0.72, "N": 0.27, "Br": -0.13}, "charges_of_unlike_sites_e": {"C1": 0.87, "C2": 0.07, "C3": 0.46, "C4": 0.0, "C5": 0.04, "O1": -0.5, "O2": -1.15, "O3": -0.5}, "mean_basin_volumes_Å3": {"C": 9.3, "H": 5.5, "O": 15.0, "N": 7.1, "Br": 34.3}}, "ground_state": {"method": "r²SCAN+rVV10", "program": "our DFT code", "energy_above_hull_meV_per_atom": 546, "magnetic_order": "none"}, "notes_on_the_results": {"notes": ["The remaining notes are on the crystal's structure and ground state.", "Its volume ends 8% smaller than in the measured structure from which it began. The calculation leaves out thermal and zero-point expansion."]}, "run_times": {"this_property": ["Our DFT code, r²SCAN+rVV10 single point with Bader charges (56 atoms, 64 k-points): 40 s on 16 vCPUs (AMD EPYC)."]}}